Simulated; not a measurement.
{"formula": "CaTiSiO5", "space_group": "C2/c", "property": "electric field gradients and quadrupole couplings", "method": {"name": "r²SCAN", "program": "dft", "known_error": "In our tests on 74 crystals, 83 quadrupole couplings of various elements lay typically 10% from the measured ones, and within 25% four times in five, though small ones can be far off."}, "notes": ["The gradients are for atoms at rest. Vzz is the tensor's principal value of largest size. A coupling is the size of eQVzz/h, for the isotope's tabulated quadrupole moment Q (Stone, IAEA, INDC(NDS)-0833, 2021). A site's number counts its element's sites in the structure's order.", "The remaining notes are on the crystal's structure and ground state.", "A measured crystal that otherwise matches it is reported with a distortion to a lower symmetry, which the calculated one lacks.", "In a wide-gap oxide of Ti, V, Nb, Ta, Mo or W, the gap in r²SCAN is typically 0 to 15% below the measured edge of absorption, by our tests."], "caution": "Some of these results are doubtful; see the notes after them.", "values": {"sites": {"Ca": {"Vzz_1e21_V_per_m2": 5.28, "asymmetry": 0.55, "isotope": "43Ca", "quadrupole_coupling_size_MHz": 5.21, "highest_NQR_line_MHz": 1.08}, "Ti": {"Vzz_1e21_V_per_m2": -8.92, "asymmetry": 0.33, "Vzz_axis": "towards a neighbouring O", "isotope": "49Ti", "quadrupole_coupling_size_MHz": 53.3, "highest_NQR_line_MHz": 11.3}, "Si": {"Vzz_1e21_V_per_m2": 0.72, "asymmetry": 0.96}, "O1": {"Vzz_1e21_V_per_m2": -0.8, "asymmetry": 0.23, "isotope": "17O", "quadrupole_coupling_size_MHz": 0.498, "highest_NQR_line_MHz": 0.148}, "O2": {"Vzz_1e21_V_per_m2": 4.99, "asymmetry": 0.19, "isotope": "17O", "quadrupole_coupling_size_MHz": 3.09, "highest_NQR_line_MHz": 0.921}, "O3": {"Vzz_1e21_V_per_m2": 5.04, "asymmetry": 0.29, "isotope": "17O", "quadrupole_coupling_size_MHz": 3.12, "highest_NQR_line_MHz": 0.921}}}, "structure": {"cell": {"a": 6.574, "b": 8.697, "c": 7.038, "beta": 113.81}, "sites": [["Ca", "4e", 0, 0.3296, 0.25], ["Ti", "4a", 0, 0, 0], ["Si", "4e", 0, 0.681, 0.25], ["O", "4e", 0, 0.0702, 0.25], ["O", "8f", 0.1012, 0.2125, 0.6169], ["O", "8f", 0.1853, 0.4352, 0.9101]], "relaxed_in": "r²SCAN", "starting_structure": "a calculated one from the Materials Project"}, "ground_state": {"method": "r²SCAN", "program": "dft", "energy_above_hull_meV_per_atom": 0, "magnetic_order": "none"}, "notes_on_the_results": {"notes": ["Where the asymmetry is near 1, Vzz's sign and axis say little."]}, "run_times": {"this_property": ["r²SCAN single point with electric field gradients (16 atoms, 245 k-points): 5 s on 16 vCPUs (AMD EPYC)."]}}